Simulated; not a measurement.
{"formula": "C26H32Cl2MnN4O2", "space_group": "P-1", "property": "refractive index and optical absorption", "method": {"name": "r²SCAN+rVV10 by independent particles, moved to HSE06's gap, without excitons, local fields, phonons or spin–orbit coupling", "program": "dft", "known_error": "We have no test on magnets, and in our tests on 54 other crystals with direct gaps over 1.2 eV, it missed the refractive index measured below the gap by 3% on average."}, "notes": ["In a magnet one shift for all transitions is crude, and those within an ion's own shell, which colour many such crystals, are missing.", "The onsets share the error of HSE06's gap. We have no test on such magnets, and in our tests on 44 magnetic insulators of 3d metals HSE06 missed the measured gap by 0.7 eV on average.", "Coordinates of k are in the reciprocal axes of the conventional cell.", "The remaining notes are on the crystal's structure and ground state.", "Without a U, the gap in r²SCAN+rVV10 of a compound with moments on an open d shell can be several times too narrow.", "r²SCAN+rVV10 can choose the wrong magnetic order, or give one to a crystal that really has none."], "caution": "The crystal's structure or ground state is in some doubt; see the notes after the results.", "values": {"refractive_index_at_long_wavelengths": 1.77, "electronic_permittivity": 3.14, "refractive_index_at_589_nm": 1.81, "refractive_index_at_589_nm_by_polarisation": {"at 29° from b": 1.73, "at 15° from c": 1.8, "at 44° from a": 1.9}, "birefringence_at_long_wavelengths": 0.151, "birefringence_at_589_nm": 0.168, "abbe_number": 26, "onset_of_direct_absorption_at_1_per_μm_eV": 4.04, "onset_above_band_gap_eV": 0.11, "onset_of_direct_absorption_at_10_per_μm_eV": 5.02, "direct_absorption_at_589_nm_per_μm": 0, "efficiency_of_an_ideal_solar_cell_0.5_μm_thick_by_direct_absorption_percent": 0.0}, "structure": {"cell": {"a": 5.495, "b": 9.369, "c": 12.37, "alpha": 105.2, "beta": 91.65, "gamma": 100.6}, "sites": [["N", "2i", 0.1463, 0.7885, 0.0037], ["N", "2i", 0.1829, 0.281, 0.3163], ["H", "2i", -0.0007, 0.2367, 0.3143], ["H", "2i", 0.0422, 0.1041, 0.4495], ["H", "2i", 0.0943, 0.783, 0.081], ["H", "2i", 0.0666, 0.8346, 0.3464], ["H", "2i", 0.0945, 0.6083, 0.46], ["H", "2i", 0.2071, 0.3885, 0.31], ["H", "2i", 0.2334, 0.3969, 0.7042], ["H", "2i", 0.268, 0.1764, 0.1922], ["H", "2i", 0.3355, 0.8148, 0.009], ["H", "2i", 0.304, 0.3799, 0.0118], ["H", "2i", 0.3046, 0.0742, 0.6063], ["H", "2i", 0.3387, 0.8591, 0.2761], ["H", "2i", 0.3905, 0.6469, 0.84], ["H", "2i", 0.3522, 0.5794, 0.6161], ["H", "2i", 0.447, 0.068, 0.1354], ["H", "2i", 0.4631, 0.628, 0.1496], ["Mn", "1a", 0, 0, 0], ["C", "2i", 0.0536, 0.6487, 0.9225], ["C", "2i", 0.1131, 0.4471, 0.765], ["C", "2i", 0.1266, 0.6326, 0.233], ["C", "2i", 0.2024, 0.5871, 0.841], ["C", "2i", 0.1881, 0.4284, 0.0754], ["C", "2i", 0.2326, 0.1658, 0.469], ["C", "2i", 0.2241, 0.7831, 0.3167], ["C", "2i", 0.2762, 0.5671, 0.1525], ["C", "2i", 0.2839, 0.6723, 0.4794], ["C", "2i", 0.327, 0.2647, 0.4066], ["C", "2i", 0.3792, 0.1498, 0.5569], ["C", "2i", 0.3783, 0.7687, 0.4149], ["C", "2i", 0.4276, 0.6561, 0.5678], ["O", "2i", 0.3161, 0.1192, 0.1182], ["Cl", "2i", 0.2588, 0.0409, 0.8401]], "relaxed_in": "r²SCAN+rVV10", "starting_structure": "a measured one from the Crystallography Open Database"}, "ground_state": {"method": "r²SCAN+rVV10", "program": "dft", "energy_above_hull_meV_per_atom": 123, "magnetic_order": "ferromagnetic", "kind_of_order_is_decided_in_this_method": false}, "notes_on_the_results": {"notes": ["Every transition is moved up by 1.23 eV, which makes the least direct gap 4.01 eV, as in HSE06. The band gap in HSE06 is 3.93 eV, and without a phonon or the flip of a spin nothing is absorbed between the two.", "The transition across r²SCAN+rVV10's least direct gap, at the zone-boundary point k = (0, 0.5, −0.5), is weak: its Kane energy 2|p|²/m is 0.13 eV, as a mean over polarisations. That is summed over the 2 transitions within about 0.03 eV of the lowest. The first transition at that point whose mean Kane energy is 1 eV or more lies 1.19 eV higher.", "Some polarisation reaches 1 per μm at 4.01 eV, and each has done so by 4.49 eV. But they don't all reach it at once until 4.97 eV.", "Up to 11 eV, the mean ε₂, smoothed by 0.1 eV, has peaks of 4.6 at 6.4 eV and 1.5 at 8.4 eV.", "The remaining notes are on the crystal's structure and ground state.", "Its volume ends 7% smaller than in the measured structure from which it began. The calculation leaves out thermal and zero-point expansion.", "The magnetic order is undecided, since the lowest states are too close to rank with confidence."]}, "run_times": {"this_property": ["HSE06 single point with band energies (67 atoms, 18 k-points, bands at 7 k-points, spin-polarised): 93 s on 32 vCPUs (Intel Xeon).", "r²SCAN+rVV10 single point with independent-particle optics (67 atoms, 96 k-points, 259 bands, k·p interpolation between the k-points, spin-polarised): 6.8 min on 16 vCPUs (Intel Xeon).", "r²SCAN+rVV10 single point with independent-particle optics (67 atoms, 96 k-points, 1 k-point for the optics, 96 empty bands, spin-polarised): 4.9 min on 16 vCPUs (Intel Xeon).", "Together these used 4.0 vCPU-hours."]}}